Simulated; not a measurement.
{"formula": "Hf2MnZn", "space_group": "P4/mmm", "property": "magnetic ground state among collinear orders", "method": {"name": "r²SCAN", "program": "dft", "known_error": "On metals of V to Ni other than oxides and halides in our tests, it told rightly whether a magnet has a net moment or is an antiferromagnet in 82 of 96, made strong magnets' net moments 14% too large on average, and gave moments to 13 of 22 that have no magnetic order. Its competing phases and elements may have used any of our builds. Put on one zero, their energies agreed within 0.13 meV per atom in nine of ten, but about one magnetic run in fifty ended in another state."}, "notes": ["The moments are spins alone, and a site's is that within a sphere whose radius is about 0.4 of its atom's shortest bond.", "The values with spin–orbit coupling rest on a further run, with no atom moved and the spins started along c. All the others leave it out.", "Moments that are too large can reverse the polarisation's sign, as they do in iron.", "In our tests r²SCAN made most magnetic metals' net moments too large, a few by over half. A weak moment can be several times too large, and even a large one may not be real."], "caution": "Some of these results are doubtful; see the notes after them.", "values": {"magnetic_order": "ferromagnetic", "kind_of_order_is_decided_in_this_method": true, "net_moment_μB_per_formula_unit": 1.81, "magnetisation_T": 0.3, "site_moments_μB": {"Hf": -0.38, "Mn": 3.2, "Zn": -0.04}, "spin_polarisation_at_fermi_level_percent": -38, "with_spin_orbit": {"sizes_of_spin_moments_μB": {"Hf": 0.38, "Mn": 3.2}, "net_spin_moment_μB_per_formula_unit": 1.81}, "without_it_on_the_same_k_points": {"sizes_of_spin_moments_μB": {"Hf": 0.38, "Mn": 3.2}, "net_spin_moment_μB_per_formula_unit": 1.81}, "list_of_orders": [{"order": "parallel spins", "energy_meV_per_magnetic_atom": 0}, {"order": "spins opposed in none of the Mn–Mn pairs at 3.20 Å and 1/4 at 4.72 Å", "energy_meV_per_magnetic_atom": 52}, {"order": "spins opposed in none of the Mn–Mn pairs at 3.20 Å and all at 4.72 Å", "energy_meV_per_magnetic_atom": 97}, {"order": "spins opposed in none of the Mn–Mn pairs at 3.20 Å and half at 4.72 Å", "energy_meV_per_magnetic_atom": 134}, {"order": "spins opposed in all of the Mn–Mn pairs at 3.20 Å and none at 4.72 Å", "energy_meV_per_magnetic_atom": 273}]}, "structure": {"cell": {"a": 4.721, "c": 3.199}, "sites": [["Hf", "2e", 0, 0.5, 0.5], ["Mn", "1a", 0, 0, 0], ["Zn", "1c", 0.5, 0.5, 0]], "relaxed_in": "r²SCAN", "starting_structure": "a calculated one from the Alexandria database"}, "ground_state": {"method": "r²SCAN", "program": "dft", "energy_above_hull_meV_per_atom": 96}, "notes_on_the_results": {"notes": ["By their coarse meshes of k-points, the list's energies can be several meV off.", "The polarisation is averaged over about 0.1 eV, and is negative since it favours the minority spin.", "Another structure of this formula, one from OQMD in space group P4/mmm too but with its atoms arranged differently, lies 46 meV per atom below the crystal.", "The opposed moments on Hf are too small to count in the order's name, and over 0.5 μB they would make it ferrimagnetic.", "This is the lowest state found from 11 collinear starts. The list's distances and energies, per Mn, are from rougher runs with fewer k-points, on the structure relaxed from parallel spins. With the two compared states relaxed and with the full k-points, the best other state of short period (spins opposed in none of the pairs at 3.20 Å and all at 4.72 Å) lies 91 meV per Mn higher. An order that turns over less often, as with two layers up and two down, or unevenly, as with one spin in four, lies closer to parallel spins, at +49 meV per Mn with the full k-points, but isn't counted as the best other state. The list leaves out further states, from +152 up."]}}